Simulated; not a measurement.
{"formula": "ZrFe2Zn20", "space_group": "Fd-3m", "property": "surface energy and work function", "of": {"face": "(1 1 1)", "terminations": ["Zr, with 3 Zn at 0.55 Å beneath it as cut", "3 Zn, with 3 Zn at 0.27 Å and 6 Zn at 0.95 Å beneath it as cut"]}, "method": {"name": "r²SCAN on a slab", "program": "dft", "known_error": "In our r²SCAN tests on four faces of Fe and Ni, work functions were 0.25 to 1.0 eV too low, and Fe's mean surface energy matched measurement; other magnets' are untested."}, "notes": ["The slab was started in the crystal's magnetic order, and no other was tried at the face.", "The surface stress is rough: in our test on one face of a metal, it went from 0.8 to 1.9 N/m with the mesh and the thickness.", "The moments are sizes, for each element's outermost atoms, however deep those lie. Each is within a sphere whose radius is about 0.4 of its atom's shortest bond, so a change in that bond at the face changes the value by that alone.", "The cut breaks 36.5 Zn–Zn (2.55 to 2.94 Å), 12.2 Zr–Zn (2.98 to 3.03 Å) and 3.6 Fe–Zn (2.44 Å) bonds per nm², for the two new faces together.", "The slab's two sides differ, so its energy and stress are their means, and any pair of numbers is in the order of the terminations.", "The slab is bare and stoichiometric. A learned potential (PET-OMat) chose its cut and starting positions, from which r²SCAN relaxed it, with its middle held. A reconstruction may have been missed, and no other thickness was tried.", "The remaining notes are on the crystal's structure and ground state.", "r²SCAN can give a metal moments that are too large, or that the real one lacks, and can choose the wrong order."], "caution": "Some of these results are doubtful; see the notes after them.", "values": {"mean_surface_energy_J_per_m2": 1.33, "work_function_eV": [4.02, 4.28], "mean_tensile_surface_stress_averaged_over_directions_N_per_m": 1.2, "outer_atoms_move_out_from_slab_middle_A": [{"Zr": -0.29}, {"Zn": -0.11}], "moment_within_spheres_of_topmost_atoms_μB": [{"Fe": 2.89}, {"Fe": 2.33}], "their_moment_within_spheres_in_the_crystal_μB": [{"Fe": 1.98}, {"Fe": 1.98}]}, "structure": {"origin_choice": 2, "cell": {"a": 13.786}, "sites": [["Zr", "8a", 0.125, 0.125, 0.125], ["Fe", "16d", 0.5, 0.5, 0.5], ["Zn", "16c", 0, 0, 0], ["Zn", "48f", 0.4888, 0.125, 0.125], ["Zn", "96g", 0.0596, 0.0596, 0.3245]], "relaxed_in": "r²SCAN", "starting_structure": "a calculated one from the Materials Project", "slab": {"atoms": 92, "thickness_A": 15.9, "surface_cell": {"a": 9.75, "b": 9.75, "gamma": 120.0}}}, "ground_state": {"method": "r²SCAN", "program": "dft", "energy_above_hull_meV_per_atom": 0, "magnetic_order": "ferromagnetic", "kind_of_order_is_decided_in_this_method": false}, "notes_on_the_results": {"notes": ["Relaxing moves Zn atoms by up to 1.6 Å, so the values are of a face that has rearranged, and may no longer end as it was cut.", "Another cut of this face gives 1.36 J/m², as the mean of its two sides.", "The remaining notes are on the crystal's structure and ground state.", "The magnetic order is undecided, since the lowest states are too close to rank with confidence."]}, "run_times": {"this_property": ["The learned potential PET-OMat, first guess at the structure, which DFT may not use (46 atoms): 10 s on 4 vCPUs (AMD EPYC).", "The learned potential PET-OMat, screening and relaxations of candidate slabs, 2 runs (at most 96 atoms): 68 s (2 faces) and 72 s (1 face) on 16 vCPUs (Intel Xeon).", "r²SCAN relaxation in a fixed cell, 5 runs (92 atoms, 16 k-points, spin-polarised, cell with vacuum): from 1.8 min (5 steps) to 32 min (9 steps) on 16 vCPUs, summing to 56 min.", "r²SCAN single point, 7 runs (spin-polarised): from 3.5 min to 16 min (both of those: 92 atoms, 36 k-points, cell with vacuum) on 16 vCPUs, summing to 60 min.", "Together these used 32 vCPU-hours.", "These runs were for 5 cuts of its faces together."]}}